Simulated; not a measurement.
{"formula": "Tl3CaCd2F9", "space_group": "P-3m1", "property": "effective masses", "method": {"name": "r²SCAN without spin–orbit coupling or phonons, as the bare bands' conductivity masses, averaged over each edge's carriers at 300 K", "program": "The DFT code and BoltzTraP2 26.3.1"}, "notes": ["A carrier's mass is the harmonic mean over directions.", "The distance to the next band is the least at one k-point, among the states within 0.1 eV of the edge.", "Spin–orbit coupling on its heavy atoms can change the masses markedly.", "The remaining notes are on the crystal's structure and ground state.", "Without spin–orbit coupling, the gap in r²SCAN of a halide of Tl or Pb is typically about 10% too narrow.", "With spin–orbit coupling a gap in r²SCAN is usually too narrow, so it needn't be nearer the real one than the gap without."], "caution": "Some of these results are doubtful; see the notes after them.", "structure": {"cell": {"a": 6.248, "c": 7.674}, "sites": [["Tl", "1a", 0, 0, 0], ["Tl", "2d", "1/3", "2/3", 0.3126], ["Ca", "1b", 0, 0, 0.5], ["Cd", "2d", "1/3", "2/3", 0.83], ["F", "3e", 0.5, 0, 0], ["F", "6i", 0.1646, 0.8354, 0.6718]], "relaxed_in": "r²SCAN", "starting_structure": "a calculated one from the Alexandria database"}, "values": {"electron_mass_mₑ": 0.56, "electron_masses_by_direction_mₑ": {"in the ab plane": 0.57, "along c": 0.53}, "electron_density_of_states_mass_mₑ": 1.2, "effective_density_of_conduction_states_at_300_K_per_cm3": 3.4e+19, "conduction_bottom_at": "L", "distance_to_the_next_conduction_band_eV": 0.76, "hole_mass_mₑ": 3.9, "hole_masses_by_direction_mₑ": {"in the ab plane": 3.8, "along c": 4.0}, "hole_density_of_states_mass_mₑ": 14, "effective_density_of_valence_states_at_300_K_per_cm3": 1.3e+21, "valence_top_at": "H", "distance_to_the_next_valence_band_eV": 0.0}, "ground_state": {"method": "r²SCAN", "program": "dft", "energy_above_hull_meV_per_atom": 19, "magnetic_order": "none"}, "notes_on_the_results": {"notes": ["HSE06 puts the valence top at M, so the holes' masses may differ from these."], "on_the_method": {"known_error": "We have no test on bands as narrow as its holes', whose masses depend strongly on the functional, and whose real carriers often hop as small polarons."}}, "run_times": {"this_property": ["r²SCAN single point with band energies (15 atoms, 36 k-points, bands at 38 k-points): 16 s on 4 vCPUs (Intel Xeon).", "r²SCAN single point with band energies, 5 runs (15 atoms, 36 k-points): from 6 s (bands at 109 k-points) to 18 s (bands at 259 k-points) on 16 vCPUs, summing to 66 s.", "BoltzTraP2, band interpolation and Boltzmann transport (15 atoms, 7 bands, 599 irreducible k-points): 15 s on 4 vCPUs (Intel Xeon).", "Together these used 20 vCPU-minutes."]}}